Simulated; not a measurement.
{"formula": "Hg2GeSiP4", "space_group": "I-4", "property": "surface energy and band edges", "of": {"face": "(1 1 0)", "terminations": ["P, with HgGe at 0.18 Å beneath it as cut", "P, with HgSi at 0.13 Å beneath it as cut"]}, "method": {"name": "r²SCAN on a slab, with HSE06 for the band edges that are marked so", "program": "dft", "known_error": "In our tests on ten faces, ionisation energies were on average 0.4 eV off in HSE06 and 0.8 in r²SCAN, and up to 1.1 and 1.7 too low (MgO), and seven faces' affinities 0.3 and 0.4 eV off on average, and up to 0.9 and 1.2; the surface energy is untested."}, "notes": ["The band edges are the crystal's own, and leave out the face's states in the gap, which either side may hold.", "The cut breaks 4.6 Hg–P (2.55 Å), 2.3 Ge–P (2.34 Å) and 2.3 Si–P (2.26 Å) bonds per nm², for the two new faces together.", "The slab's two sides differ, so its energy and stress are their means, and any pair of numbers is in the order of the terminations.", "The slab is bare and stoichiometric. A learned potential (PET-OMat) chose its cut and starting positions, from which r²SCAN relaxed it, with its middle held. A reconstruction may have been missed.", "The values leave out spin–orbit coupling."], "caution": "The crystal's structure or ground state is in some doubt; see the notes after the results.", "structure": {"cell": {"a": 5.691, "c": 10.748}, "sites": [["Hg", "2a", 0, 0, 0], ["Hg", "2c", 0, 0.5, 0.25], ["Ge", "2b", 0, 0, 0.5], ["Si", "2d", 0, 0.5, 0.75], ["P", "8g", 0.2124, 0.2562, 0.628]], "relaxed_in": "r²SCAN", "starting_structure": "a calculated one from the Open Quantum Materials Database", "slab": {"atoms": 40, "thickness_A": 20.1, "surface_cell": {"a": 6.71, "b": 6.71, "gamma": 106.4}}}, "values": {"mean_surface_energy_J_per_m2": 0.67, "ionisation_energy_eV": [5.22, 5.28], "electron_affinity_eV": [4.23, 4.28], "ionisation_energy_hse06_eV": [5.44, 5.49], "electron_affinity_hse06_eV": [4.01, 4.07], "empty_surface_states_below_conduction_bottom_eV": 0.18, "mean_tensile_surface_stress_averaged_over_directions_N_per_m": 0.8, "outer_atoms_move_out_from_slab_middle_A": [{"P": 0.33}, {"P": 0.36}]}, "ground_state": {"method": "r²SCAN", "program": "dft", "energy_above_hull_meV_per_atom": 4, "magnetic_order": "none"}, "notes_on_the_results": {"notes": ["The remaining notes are on the crystal's structure and ground state.", "Without spin–orbit coupling, a narrow gap in r²SCAN of a compound of Sb, Te, Hg or Tl can be too wide as well as too narrow."]}, "run_times": {"this_property": ["The learned potential PET-OMat, first guess at the structure, which DFT may not use (8 atoms): 7 s on 4 vCPUs (Intel Xeon).", "The learned potential PET-OMat, screening and relaxations of candidate slabs, 4 runs (at most 128 atoms): from 80 s (1 face) to 6.0 min (14 faces) on 16 vCPUs, summing to 11 min.", "r²SCAN single point, 26 runs: from 12 s (24 atoms, 25 k-points, cell with vacuum) to 5.1 min (96 atoms, 30 k-points, cell with vacuum) on 16 vCPUs (AMD EPYC), summing to 28 min.", "r²SCAN single point, 3 runs: from 19 s (8 atoms, 225 k-points) to 27 s (24 atoms, 9 k-points, cell with vacuum) on 4 vCPUs (AMD EPYC), summing to 67 s.", "r²SCAN single point (16 atoms, 702 k-points): 94 s on 16 vCPUs (AMD EPYC).", "r²SCAN single point, 2 runs: 13 s (8 atoms, 175 k-points) and 26 s (16 atoms, 108 k-points) on 4 vCPUs.", "r²SCAN relaxation in a fixed cell, 4 runs (cell with vacuum): from 31 s (24 atoms, 16 k-points, 7 steps) to 67 s (64 atoms, 8 k-points, 7 steps) on 16 vCPUs (AMD EPYC), summing to 3.2 min.", "r²SCAN single point with band energies, 2 runs (cell with vacuum): 52 s (40 atoms, 25 k-points, bands at 20 k-points) and 2.0 min (64 atoms, 15 k-points, bands at 22 k-points) on 16 vCPUs (AMD EPYC).", "r²SCAN single point with band energies (8 atoms, 5×5×5 k-mesh, bands at 1 k-point): 10 s on 4 vCPUs (AMD EPYC).", "HSE06 single point with band energies (8 atoms, 5×5×5 k-mesh, bands at 2 k-points): 23 s on 16 vCPUs (AMD EPYC).", "HSE06 single point, 2 runs (cell with vacuum): 48 s (24 atoms, 9 k-points) and 2.3 min (48 atoms, 6 k-points) on 16 vCPUs (AMD EPYC).", "Together these used 13 vCPU-hours.", "These runs were for 7 cuts of its faces together."]}}